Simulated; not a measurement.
{"formula": "Ni2PtGe", "space_group": "Cmcm", "property": "orbital make-up of the electronic states", "method": {"name": "r²SCAN, with Löwdin's projections of the states", "program": "our DFT code", "known_error": "In our tests on 61 crystals, our DFT code and VASP agreed within 0.05 eV on a centre and 1 point on a share nine times in ten, but another choice of orbitals often changes a share by 10 to 60% of itself, and typically moves a centre by 0.1 eV, or by 0.3 for an early metal's d and 0.7 for a metal's p."}, "notes": ["Our DFT code projects the states on free atoms' orbitals, made orthogonal by Löwdin's method, and our own script averages over energy, so counts and shares are approximate.", "A shell's centre is the mean energy of the middle 80% of its filled states, over all its element's atoms, and its marks are the means around their 10% and 90% points. Its count includes its share of the bonds, so a formally empty shell has one too.", "Energies are from the Fermi level, and states are counted down to −12 eV, or −17 for Ge 4s and Ge 4p. A shell may have gaps between its marks, so its centre is a mean and needn't be a level. Weight in a distant band can pull a mark far out, and the centre too.", "Densities of states are of both spins, and are converged to about 5%, except beside narrow peaks and in dips. Those at the Fermi level are averaged over about 0.1 eV, so beside a steep edge they take in its tail.", "The rest of the states lies in shells that aren't named, such as most elements' outer s, or in no orbital, as between the atoms. Most metals' empty p shells aren't projected on, so their neighbours' counts and shares take in part of that weight.", "These states are calculated without spin–orbit coupling, which would split Pt 5d."], "caution": "The crystal's structure or ground state is in some doubt; see the notes after the results.", "structure": {"cell": {"a": 3.615, "b": 8.421, "c": 6.763}, "sites": [["Ni", "8f", 0, 0.1369, 0.0571], ["Pt", "4c", 0, 0.4402, 0.25], ["Ge", "4c", 0, 0.7335, 0.25]], "relaxed_in": "r²SCAN", "starting_structure": "a calculated one from the Alexandria database"}, "values": {"filled_shells": {"Ni 3d": {"electrons_per_atom": 8.9, "centre_eV": -1.73, "lower_mark_eV": -3.7, "upper_mark_eV": -0.5}, "Pt 5d": {"electrons_per_atom": 9.1, "centre_eV": -3.45, "lower_mark_eV": -5.7, "upper_mark_eV": -1.1}, "Ge 4s": {"electrons_per_atom": 1.4, "centre_eV": -10.28, "lower_mark_eV": -11.7, "upper_mark_eV": -4.6}, "Ge 4p": {"electrons_per_atom": 3.1, "centre_eV": -4.92, "lower_mark_eV": -7.0, "upper_mark_eV": -1.9}}, "states_at_the_fermi_level_per_eV_per_atom": 0.59, "mean_states_per_eV_per_atom_in_ranges_from_the_fermi_level": {"−1.5 to 0 eV": 1.68, "−0.3 to 0 eV": 0.77, "0 to 0.3 eV": 0.51, "0 to 1.5 eV": 0.34}, "shares_at_the_fermi_level_percent": {"Ni 3d": 62, "Pt 5d": 14, "Ge 4p": 11, "Ge 4s": 3, "the rest": 10}, "states_at_the_fermi_level_per_eV_per_atom_of_its_element": {"Ni 3d": 0.73, "Pt 5d": 0.34, "Ge 4s": 0.062, "Ge 4p": 0.27}}, "ground_state": {"method": "r²SCAN", "program": "our DFT code", "energy_above_hull_meV_per_atom": 74, "magnetic_order": "none"}, "notes_on_the_results": {"notes": ["Within 1.5 eV of the Fermi level the density of states, per eV and atom and averaged over about 0.1 eV, is highest (2.78) at −1.25 eV. It stays above half of that from −2.03 to −0.38 eV, which reaches beyond those 1.5 eV. Within 1.5 eV of the Fermi level it is lowest (0.24) at +1.20 eV.", "The remaining notes are on the crystal's structure and ground state.", "Another structure of this formula, one from Alexandria in space group P4/mmm, lies 57 meV per atom below the crystal."]}, "run_times": {"this_property": ["Our DFT code, r²SCAN single point with density of states (8 atoms, 726 k-points, 4,000-point k-mesh for the density of states): 18 s on 16 vCPUs (AMD EPYC)."]}}